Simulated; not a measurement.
{"formula": "Tl2Cr3S6", "space_group": "C2/m", "property": "magnetocrystalline anisotropy and orbital moments", "method": {"name": "r²SCAN with spin–orbit coupling, in the projected form, by second variation, summed by tetrahedra, without the spins' canting", "program": "dft", "known_error": "On 20 ferromagnetic metals in our tests, given their measured structures and orders, it had the measured easy direction for 16 and the anisotropy constant within a factor of two for 10, but another order can reverse its sign. r²SCAN has no unique form for spins that can tilt. On 60 random magnets with small cells, in the DFT code but with smearing, older PAW data and coarser k-meshes, the spin–orbit part in its multicollinear form, which we trust less, differed from the projected form's by a median of 21%, and had the other sign for 6."}, "notes": ["With so heavy an element, second variation can be a third off a self-consistent result.", "The anisotropy is for 0 K, and includes the dipolar energy. We haven't tested the orbital moments against measurements.", "An element's sites are numbered as they come in the structure.", "The remaining notes are on the crystal's structure and ground state.", "Without a U, r²SCAN can turn an insulating sulfide or selenide with moments into a metal, as r²SCAN did GaV₄S₈ in our tests, though most such metals had no gap in HSE06 either.", "r²SCAN can give a metal moments that are too large, or that the real one lacks, and can choose the wrong order."], "caution": "Some of these results are doubtful; see the notes after them.", "values": {"anisotropy_constant_MJ_per_m3": 0.0077, "anisotropy_energy_meV_per_magnetic_atom": 0.0037, "easy_axis": "a", "hard_axis": "[0.35 0 1]", "direction_is_clear_of_the_k_point_error": false, "spin_magnetisation_T": 0.41, "orbital_moments_μB": {"spins along a": {"Tl": 0.004, "Cr1": -0.023, "Cr2": -0.024}, "spins along b": {"Tl": 0.004, "Cr1": -0.025, "Cr2": -0.023}}}, "structure": {"cell": {"a": 6.131, "b": 10.646, "c": 7.482, "beta": 106.28}, "sites": [["Tl", "4g", 0, 0.1651, 0], ["Cr", "2c", 0, 0, 0.5], ["Cr", "4h", 0, 0.3299, 0.5], ["S", "4i", 0.2731, 0, 0.3237], ["S", "8j", 0.2277, 0.1667, 0.6787]], "relaxed_in": "r²SCAN", "starting_structure": "a calculated one from the Alexandria database"}, "ground_state": {"method": "r²SCAN", "program": "dft", "energy_above_hull_meV_per_atom": 14, "magnetic_order": "ferromagnetic"}, "notes_on_the_results": {"notes": ["Spin–orbit coupling is added to the collinear state by second variation. In r²SCAN the spin moments within atomic spheres are Cr1 2.72, Cr2 2.71, S1 −0.10, S2 −0.11 μB.", "The easiest direction comes out as a. Spins along b cost 0.0037 meV per magnetic atom more, and along [0.35 0 1], the hardest, 0.1018. The barrier between the first two is K = 0.0077 MJ/m³, to within about 0.0041 from the k-points and how they are summed. K is too near its error, so which direction is easier isn't settled.", "In meV per magnetic atom, the energy along b less that along a is made of +0.0034 from spin–orbit coupling in second variation with smearing, +0.0001 from removing the smearing and +0.0002 from the dipolar fields between the atoms (without a sample's shape). Half the change in each element's spin–orbit energy is Tl +0.0007, Cr −0.0006, S +0.0032. That splits what two elements cause together equally between them, and would add up to the first part if second order were exact.", "Orbital moments are means over a site's atoms, projected on orthogonalised (Löwdin) atomic orbitals, in second variation, and positive where parallel to the atom's spin.", "The anisotropy field 2|K|/M would be 0.047 T and the hardness 0.24, but no field, magnetic hardness or energy product is given as a value, since K's sign isn't settled.", "The dipolar part is summed over the spin density of the run without spin–orbit coupling. It leaves out each atom's field on itself, taking an atom to be all the points that lie nearest to it.", "In its projected form, r²SCAN sees the spin density only along the direction that is being tested, so a tilt of the spins away from that direction has no exchange field. Symmetry lets the spins cant when they lie along some of these directions. The projected form leaves out the energy of that canting, which can exceed the whole anisotropy, and reverse its sign.", "The finest k-mesh has 1,440 points. The directions' energies are summed on it by tetrahedra, which have no smearing but converge more slowly with the k-mesh. The density, the spin and orbital moments and the elements' shares have a Gaussian smearing of 0.1 eV. The PAW data and the cutoff, of 528 eV, are the defaults of the DFT code."]}, "run_times": {"this_property": ["r²SCAN single point (11 atoms, 180 k-points, spin-polarised): 40 s on 4 vCPUs (Intel Xeon).", "NumPy and SciPy, dipolar sum over the spin density: 9 s on 4 vCPUs (Intel Xeon).", "r²SCAN single point with force-theorem magnetic anisotropy, continued from the converged state (11 atoms, 180 k-points, 1,440-point k-mesh for the non-self-consistent bands, spin-polarised): 6.5 min on 4 vCPUs (Intel Xeon).", "Together these used 29 vCPU-minutes."]}}